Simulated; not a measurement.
{"formula": "GaPOS3", "space_group": "P1", "property": "electronic permittivity and Born charges", "method": {"name": "HSE06 perturbation theory, with the ions held, on the structure from r²SCAN", "program": "dft", "known_error": "In our tests of HSE06 on 19 crystals without moments, the electronic permittivity was typically 2% from the measured one, and at worst 35% too low."}, "notes": ["The indices and the reflectance, at normal incidence, hold well below the gap and above the vibrations, and the polarisability is by Clausius and Mossotti's relation. A single permittivity is a mean over directions, and the single index and the reflectance follow from the mean electronic permittivity. The principal indices are listed lowest first, and the birefringence is their spread.", "Tensors have x along a and y in the plane of a and b, and a Born tensor is that of the atom at its site's listed position, with a row for each direction of the field. An element's sites are numbered in the structure's order.", "The structure's stability wasn't tested in HSE06.", "The remaining notes are on the crystal's structure and ground state.", "The gap in r²SCAN is typically 20 to 30% too narrow, by our tests."], "values": {"electronic_permittivity": 4.22, "refractive_index": 2.05, "principal_refractive_indices": [1.902, 2.096, 2.158], "birefringence": 0.256, "reflectance_below_the_gap": 0.119, "electronic_polarisability_Å3_per_formula_unit": 15.7, "electronic_permittivity_tensor": [[4.0, 0.01, 0.47], [0.01, 4.44, -0.14], [0.47, -0.14, 4.23]], "born_charges_e": [{"site": "Ga", "mean": 2.94, "tensor": [[2.88, 0.45, 0.08], [-0.98, 2.85, 0.06], [0.12, 0.28, 3.08]]}, {"site": "P", "mean": 3.25, "tensor": [[3.22, -0.71, 0.18], [1.53, 3.23, -0.18], [0.25, -0.35, 3.3]]}, {"site": "O", "mean": -2.24, "tensor": [[-2.77, 0.3, 1.17], [-0.1, -1.43, -0.11], [1.23, -0.27, -2.53]]}, {"site": "S1", "mean": -1.33, "tensor": [[-0.9, -0.12, -0.43], [-0.24, -1.8, -0.72], [-0.49, -0.6, -1.3]]}, {"site": "S2", "mean": -1.29, "tensor": [[-1.6, 0.19, -0.74], [0.04, -0.95, 0.12], [-0.84, 0.17, -1.33]]}, {"site": "S3", "mean": -1.32, "tensor": [[-0.84, -0.1, -0.26], [-0.26, -1.9, 0.84], [-0.26, 0.78, -1.21]]}]}, "structure": {"cell": {"a": 5.267, "b": 5.681, "c": 5.624, "alpha": 119.63, "beta": 115.01, "gamma": 91.4}, "sites": [["Ga", "1a", 0, 0, 0], ["P", "1a", 0.7671, 0.2409, 0.4839], ["O", "1a", 0.8597, 0.0136, 0.2656], ["S", "1a", 0.1234, 0.5986, 0.7836], ["S", "1a", 0.4222, 0.3528, 0.2632], ["S", "1a", 0.6344, 0.1056, 0.7001]], "relaxed_in": "r²SCAN", "starting_structure": "a calculated one from the Open Quantum Materials Database"}, "ground_state": {"method": "r²SCAN", "program": "dft", "energy_above_hull_meV_per_atom": 61, "magnetic_order": "none"}, "run_times": {"this_property": ["HSE06 single point (6 atoms, 3×3×3 k-mesh): 6 s on 16 vCPUs (AMD EPYC).", "HSE06 DFPT permittivity and Born charges with their ground state (6 atoms, 3×3×3 k-mesh, further k-points of its own for the field's response): 26 s on 16 vCPUs (AMD EPYC).", "Together these used 8.5 vCPU-minutes."]}}